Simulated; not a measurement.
{"formula": "Na2Fe(AsO4)(CO3)", "space_group": "P2_1/m", "property": "effective masses", "method": {"name": "r²SCAN+U without spin–orbit coupling or phonons, as the bare bands' conductivity masses, averaged over each edge's carriers at 300 K", "program": "The DFT code and BoltzTraP2 26.3.1"}, "notes": ["A carrier's mass is the harmonic mean over directions.", "The distance to the next band is the least at one k-point, among the states within 0.1 eV of the edge.", "The moments are held in their order, which a real crystal may have lost at 300 K. Another order, even of nearly the same energy, can halve or double a heavy mass.", "Values are capped at 50 mₑ. A heavier mass is only rough, and the interpolation's noise can make it far too light.", "These masses can depend strongly on the U, and with the same U two codes differed by a quarter in one of our tests. Real carriers in such a crystal may hop as small polarons, which are left out.", "The remaining notes are on the crystal's structure and ground state.", "In our tests on oxides, the gap in r²SCAN with a U missed measured ones by 0.5 eV on average, and was about as often too wide as too narrow.", "r²SCAN+U can choose the wrong magnetic order, or give one to a crystal that really has none."], "caution": "Some of these results are doubtful; see the notes after them.", "values": {"electron_mass_mₑ": 18, "electron_masses_by_direction_mₑ": {"along a": 5.9, "along c": "over 50", "along b": "over 50"}, "electron_density_of_states_mass_mₑ": 12, "effective_density_of_conduction_states_at_300_K_per_cm3": 1.1e+21, "distance_to_the_next_conduction_band_of_its_spin_eV": 0.02, "hole_mass_mₑ": "over 50", "hole_masses_by_direction_mₑ": {"at 7° from the normal to the bc plane": 20, "at 7° from c": "over 50", "along b": "over 50"}, "hole_density_of_states_mass_mₑ": 17, "effective_density_of_valence_states_at_300_K_per_cm3": 1.7e+21, "distance_to_the_next_valence_band_of_its_spin_eV": 0.0}, "structure": {"cell": {"a": 5.265, "b": 6.707, "c": 8.993, "beta": 91.25}, "sites": [["Na", "4f", 0.2314, 0.0016, 0.2835], ["Fe", "2e", 0.788, 0.25, 0.148], ["C", "2e", 0.7221, 0.25, 0.4227], ["As", "2e", 0.2862, 0.25, 0.9248], ["O", "2e", 0.1548, 0.25, 0.0946], ["O", "2e", 0.5392, 0.25, 0.3211], ["O", "2e", 0.6085, 0.25, 0.9513], ["O", "2e", 0.6799, 0.25, 0.5585], ["O", "2e", 0.9476, 0.25, 0.3672], ["O", "4f", 0.1964, 0.048, 0.8274]], "relaxed_in": "r²SCAN+U (U = 2.5 eV on Fe)", "starting_structure": "a calculated one from the Materials Project"}, "ground_state": {"method": "r²SCAN+U", "program": "dft", "energy_above_hull_meV_per_atom": 13, "magnetic_order": "antiferromagnetic"}, "notes_on_the_results": {"notes": ["Electrons: 5.90 mₑ along a, 2500 along c and 3100 along b, with a harmonic mean of 17.6. Their density-of-states mass, with all bands and valleys, is 12.4 mₑ. At the edge's own wavevector, the next band of its spin lies 0.03 eV higher. Among the states within 0.1 eV of the edge, that vertical distance falls to about 0.02 eV.", "Holes: 19.7 mₑ at 7° from the normal to the bc plane, 120 at 7° from c and 54000 along b, with a harmonic mean of 51. Their density-of-states mass, with all bands and valleys, is 16.6 mₑ. At the edge's own wavevector, the next band of its spin lies 0.02 eV lower. Among the states within 0.1 eV of the edge, that vertical distance falls to zero.", "The magnetic cell is twice as large as the crystal's primitive cell. That folds the bands, so the next band can be the same one, brought from another wavevector."], "on_the_method": {"known_error": "We have no test on magnets or on bands as narrow as its electrons' and holes', whose masses depend strongly on the functional and the U, and whose real carriers often hop as small polarons."}}, "run_times": {"this_property": ["r²SCAN+U single point with band energies, 4 runs (48 atoms, 60 k-points, spin-polarised): from 98 s (bands at 50 k-points) to 11 min (bands at 320 k-points) on 16 vCPUs, summing to 21 min.", "BoltzTraP2, band interpolation and Boltzmann transport (48 atoms, 20 bands, 117 irreducible k-points): 5 s on 4 vCPUs (AMD EPYC).", "Together these used 5.5 vCPU-hours."]}}